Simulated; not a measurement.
{"formula": "Y4ZnN3", "space_group": "P6_3/mmc", "property": "phonon-limited electrical resistivity", "method": {"name": "An attempt at harmonic phonons and their coupling to the electrons by linear response in r²SCAN, without spin–orbit coupling", "program": "dft", "known_error": "In our tests, several metals that have been made had an imaginary phonon in PBEsol, and of the 48 that didn't, three had one in r²SCAN."}, "notes": ["The run wasn't on the structure given, but on the one to which it relaxes again in r²SCAN without moments."], "caution": "The crystal's structure or ground state is in some doubt; see the notes after the results.", "structure": {"cell": {"a": 3.477, "c": 26.244}, "sites": [["Y", "4e", 0, 0, 0.1582], ["Y", "4f", "1/3", "2/3", 0.0525], ["Zn", "2c", "1/3", "2/3", 0.25], ["N", "2a", 0, 0, 0], ["N", "4f", "1/3", "2/3", 0.6097]], "relaxed_in": "r²SCAN", "starting_structure": "a calculated one from the Open Quantum Materials Database"}, "values": {"resistivity_300K_microohm_cm": null}, "ground_state": {"method": "r²SCAN", "program": "dft", "energy_above_hull_meV_per_atom": 97, "magnetic_order": "ferromagnetic", "kind_of_order_is_decided_in_this_method": false}, "notes_on_the_results": {"notes": ["No value is given. The ground state has moments, which a run in PBEsol didn't keep, and this calculation is of the crystal without them.", "In r²SCAN it has an imaginary harmonic phonon, of 4.0i meV at q = (0.5, 0, 0) in the reciprocal axes of the cell that is given. The crystal may distort, or be held by its atoms' own motion, or the functional may be wrong. A mode this small can also come from too few k-points. In that phonon, Zn has 89% of the atoms' mean square displacement. That displacement is 89% in the plane of a and b and 11% along c. Of the mean square motion between Zn and its nearest neighbours (Y), 8% is along the bonds and the rest across them.", "The remaining notes are on the crystal's structure and ground state.", "The magnetic order is undecided, since a rougher run with opposed spins, which are slight within the atomic spheres, ended near or below parallel spins and wasn't followed up. DFT often gives a metal weak moments that the real one lacks, so this one's may not be real."]}, "run_times": {"this_property": ["r²SCAN single point, 2 runs (16 atoms): 9 s (49 k-points) and 38 s (392 k-points) on 4 vCPUs (Intel Xeon).", "r²SCAN relaxation (16 atoms, 242 k-points, 5 steps): 9 s on 16 vCPUs (AMD EPYC).", "r²SCAN DFPT electron–phonon coupling with its ground state, Boltzmann resistivity and Eliashberg equations, stopped early after an imaginary phonon (16 atoms, 128 k-points, 16-point q-mesh): 4.9 min on 60 vCPUs (Intel Xeon).", "Together these used 5.0 vCPU-hours."]}}